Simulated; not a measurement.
{"material": "amorphous SiO₂/largely crystalline HfO₂ with an oxide layer of W, at 10.9×10¹⁴ cations/cm²", "family": "thinner and thicker dipole layers between amorphous silica and largely crystalline hafnia", "design": {"dopant": "W", "codopant": null, "share": 50, "cations": 12}, "added_cations_1e14_per_cm2": {"W": 10.88}, "method": "Learned potentials made this structure. NEP89 quenched the two films, and PET-MAD relaxed them, and then, with every mass set to 25 u, melted the middle of the stack at 5000 K, held it at 3200 K for 4.5 ps, cooled it to 1400 K in 9 ps and then to 100 K, and relaxed it. r²SCAN at 500 eV (PAW, Γ point, dipole correction) then relaxed it for up to 12 steps, towards 0.12 eV/Å. Atoms tagged 0 stayed where the potentials put them, and those tagged 2 moved as one body. The undoped stacks' and crystalline oxides' values were calculated beforehand in the DFT code, with the same PAW files. A threshold shift is the vacuum step of a blank, which is the same stack with a layer of HfO₂, less this stack's. Each film's order is measured by the strongest Bragg peak of its outermost 12 cations, which is 1 in a perfect crystal. With only that many atoms, even a glass has a sizeable peak by chance. They are mostly atoms that are held during the melt, so either film can be less ordered nearer the layer. A cell counts only if a chain of bonds to oxygen joins the silica to the hafnia. By our own rule, a bond is within 1.25 times the sum of two covalent radii, or 3.1 Å for Ag, Cd, Hg, Tl, Pb, Bi and Po. This test wasn't applied to the blank's cells, or to those of the check against measurements. The blank's layer has as many cations as this one. What HSE06 adds to the blank is taken from a blank with eight.", "check_against_measurements": "At this dose the method failed its check. With La, Al and Y, mean shifts from the blank were 0.37 V off, where predicting no shift gives 0.29, though the three came out in the measured order. From the stack with no layer, which wasn't the check's zero, they were 0.20 V off. The measured values were interpolated or scaled from other doses, and the other elements and quantities are unchecked at this one. No measured shift was compared for W.", "limits": "There is no silicon channel, gate metal or fixed charge, and the layer was put at the interface by hand. The potentials have no explicit long-range electrostatics. PET-MAD's energies favour large dipoles more than r²SCAN's do, so it probably exaggerates differences between layers. The slab's free faces can set its gap. The melt's height is fixed by an assumed volume for each oxide, which the added thickness mostly repeats.", "zero_of_the_shifts": "The blank only adds HfO₂ to HfO₂, which should shift nothing, yet its vacuum step lies 0.41 ± 0.05 V from that of the stack with no layer, for an unknown cause. So the zero of these shifts is unsure by about that much, and those from the blank were mostly more negative than the measured ones. This layer's mean shift is negative from the blank and positive from the stack with no layer, so the calculation doesn't show which way it moves a threshold.", "threshold_shift_of_all_cells_V": {"mean": -0.392, "standard_error": 0.086, "cells": 108, "mean_from_the_stack_with_no_layer": 0.01}, "r2SCAN": {"vacuum_step_hafnia_less_silica_eV": -1.389, "slab_gap_eV": 2.671, "highest_filled_state_shares": {"Si": 0.0, "O": 0.96, "Hf": 0.04, "W": 0.0}, "lowest_empty_state_shares": {"Si": 0.0, "O": 0.35, "Hf": 0.05, "W": 0.6}, "threshold_shift_V": 0.074, "largest_force_left_eV_per_angstrom": 0.103, "dopants": {"W": {"effective_coordination_number": 4.68, "oxygen_bond_angstrom": 1.845, "share_of_its_oxygens_on_Si": 0.04, "share_of_its_oxygens_on_Hf": 0.58}}, "strongest_Bragg_peak_of_the_outermost": {"Hf": 1.0, "Si": 0.59}, "fewest_bonds_to_cut_to_part_the_films": 2, "Si_O_Si_bridges": 47, "oxygens_on_one_Si": 2, "O_O_bonds": 0}, "structure_from_the_learned_potentials": {"cell_angstrom": [10.5, 10.5, 33.0], "elements": "Si Si Si Si O Si O O O O O O O O Si O Si O O O O Si Si O Si O Si Si O Si O Si O O Si O O Si Si O Si O O O Si O Si O O O O O O O O Si O O O Si O O O O O O Si O O O Si O O O O Hf Hf Hf O O Hf O Hf O Hf O O Hf O O Hf Hf O O Hf Hf O O Hf Hf O O O O Hf O O Hf O Hf O O Hf O O O O O O O Hf O O O O Hf Hf O O O O O Hf Hf O O O O O O O O Hf Hf W O O W O W O W O O O O O O W W O W O O O W O O W O O O O O O O O O O O O O O W W O O W O O O O", "tags": "101101010100101010011001100100000010100100011100110111110010110101011110122222222111122111122121111111221112212121212212111211212211122212122222111111111111111111111111111111111111111111111111", "positions_angstrom": [[5.378, 9.829, 12.808], [0.029, 0.477, 6.353], [4.305, 1.2, 11.009], [1.395, 1.103, 10.029], [0.359, 4.674, 5.714], [9.352, 2.558, 11.201], [9.82, 3.483, 7.736], [8.62, 1.226, 11.812], [0.684, 6.24, 7.923], [6.825, 9.678, 12.055], [0.181, 1.954, 5.701], [3.672, 9.9, 8.005], [10.215, 7.613, 10.154], [10.15, 7.222, 5.724], [4.468, 3.885, 9.651], [7.643, 7.976, 5.802], [10.309, 6.226, 9.282], [6.54, 6.491, 7.601], [8.519, 3.264, 5.433], [4.951, 0.017, 10.082], [1.404, 8.332, 12.223], [5.299, 6.483, 8.612], [2.772, 0.63, 7.403], [9.2, 5.598, 17.242], [8.289, 10.143, 11.504], [7.267, 3.893, 7.655], [9.726, 9.904, 8.874], [2.085, 5.16, 11.125], [4.418, 3.445, 8.104], [9.18, 8.419, 6.229], [9.658, 9.838, 5.553], [4.358, 3.107, 6.534], [4.987, 6.878, 5.522], [2.139, 1.494, 8.632], [10.424, 4.949, 12.91], [1.559, 10.446, 6.561], [2.36, 5.039, 22.176], [0.732, 6.16, 6.293], [6.57, 6.749, 6.012], [5.247, 7.991, 9.229], [3.713, 6.039, 6.185], [9.44, 8.628, 7.848], [3.912, 6.239, 7.788], [4.958, 2.61, 10.532], [4.245, 9.257, 9.355], [2.995, 6.472, 11.424], [8.556, 4.02, 8.61], [9.779, 0.637, 7.797], [4.804, 0.823, 12.491], [10.011, 6.477, 12.486], [2.232, 6.563, 5.792], [0.315, 2.166, 10.592], [5.369, 5.26, 9.7], [9.381, 9.112, 12.162], [8.449, 3.151, 9.969], [10.382, 7.904, 11.778], [7.074, 5.351, 5.362], [8.817, 5.601, 8.933], [9.482, 3.787, 12.282], [9.993, 3.36, 6.124], [0.716, 5.297, 10.255], [2.673, 1.077, 11.04], [3.708, 4.437, 5.836], [0.587, 10.186, 9.764], [3.584, 1.677, 6.445], [1.489, 4.649, 12.555], [7.146, 3.866, 6.03], [3.007, 4.156, 10.287], [2.958, 8.751, 10.181], [8.451, 9.984, 9.88], [2.915, 8.081, 11.648], [5.812, 2.971, 5.8], [4.036, 7.891, 23.302], [0.703, 6.552, 27.585], [7.707, 6.552, 27.578], [4.206, 10.433, 26.108], [5.955, 2.598, 27.208], [7.706, 10.435, 26.109], [5.956, 4.068, 25.815], [9.458, 6.597, 25.622], [9.455, 2.597, 27.215], [4.276, 2.69, 23.844], [6.013, 1.569, 23.494], [4.394, 0.143, 23.876], [2.2, 9.033, 16.554], [5.957, 6.596, 25.622], [9.456, 4.069, 25.824], [4.377, 9.488, 21.987], [2.336, 8.581, 18.478], [9.39, 8.112, 21.932], [7.522, 5.01, 18.354], [7.706, 5.183, 26.105], [7.702, 3.745, 27.635], [0.472, 5.507, 23.982], [0.706, 5.185, 26.111], [1.004, 3.491, 21.63], [2.814, 2.54, 21.839], [7.873, 5.5, 23.962], [0.607, 9.385, 22.421], [2.335, 6.591, 23.463], [0.333, 7.079, 19.712], [7.609, 4.214, 20.079], [2.452, 1.349, 25.625], [2.455, 9.321, 25.824], [7.678, 4.108, 22.068], [6.201, 8.269, 22.08], [6.066, 8.861, 16.798], [0.704, 10.435, 26.111], [5.958, 1.346, 25.625], [5.839, 6.818, 23.508], [2.452, 6.6, 25.627], [2.472, 10.204, 22.375], [4.206, 5.184, 26.106], [2.738, 2.186, 18.692], [4.207, 6.55, 27.581], [9.331, 5.664, 22.008], [9.455, 9.32, 25.819], [4.206, 3.743, 27.633], [7.762, 2.671, 23.714], [5.956, 9.318, 25.818], [2.598, 1.414, 23.526], [7.908, 7.983, 23.725], [7.615, 0.051, 23.934], [0.705, 1.303, 27.586], [7.544, 0.444, 15.69], [9.554, 1.702, 23.514], [2.456, 2.597, 27.211], [0.78, 9.579, 20.282], [7.704, 8.994, 27.636], [0.702, 8.995, 27.636], [2.872, 6.063, 19.145], [3.4, 0.113, 20.088], [4.282, 4.043, 22.272], [2.454, 7.848, 27.212], [4.206, 8.992, 27.635], [0.706, 3.746, 27.638], [0.453, 7.912, 23.856], [7.706, 1.303, 27.585], [1.708, 7.614, 21.788], [4.205, 1.301, 27.58], [2.456, 4.07, 25.822], [9.455, 1.348, 25.628], [5.956, 7.846, 27.208], [9.455, 7.847, 27.208], [9.255, 8.08, 19.624], [0.671, 0.202, 24.022], [4.454, 4.634, 14.994], [1.789, 0.484, 19.456], [5.966, 5.419, 22.147], [2.254, 7.494, 19.907], [10.308, 5.026, 14.56], [2.924, 3.949, 18.879], [8.791, 0.862, 18.556], [5.562, 9.842, 14.405], [9.438, 8.743, 18.066], [3.638, 7.598, 16.097], [4.949, 1.875, 15.457], [9.509, 3.063, 21.927], [9.971, 6.376, 15.817], [8.104, 1.51, 17.142], [0.865, 1.697, 20.4], [3.948, 3.416, 16.074], [3.879, 10.218, 16.525], [1.341, 4.156, 19.702], [6.236, 1.022, 17.626], [5.421, 7.277, 16.254], [8.04, 9.356, 20.457], [0.89, 2.634, 23.534], [7.741, 9.404, 22.336], [6.208, 0.135, 21.93], [5.985, 2.891, 21.949], [2.578, 4.395, 17.059], [2.337, 2.323, 15.585], [4.207, 8.699, 12.455], [1.385, 0.226, 17.67], [4.172, 5.464, 23.966], [8.836, 7.421, 15.13], [6.066, 6.954, 14.717], [3.836, 8.118, 20.579], [0.438, 1.798, 13.664], [7.761, 3.289, 17.285], [4.177, 4.139, 20.157], [9.824, 1.757, 16.2], [0.84, 1.362, 15.252], [5.571, 0.232, 16.082], [0.893, 7.405, 16.209], [8.079, 6.786, 19.37], [9.466, 6.664, 23.468], [4.864, 3.581, 17.587], [9.368, 0.106, 22.236], [1.253, 10.106, 15.087], [6.004, 6.053, 17.487]]}, "structure_after_r2SCAN": {"cell_angstrom": [10.5, 10.5, 33.0], "elements": "Si Si Si Si O Si O O O O O O O O Si O Si O O O O Si Si O Si O Si Si O Si O Si O O Si O O Si Si O Si O O O Si O Si O O O O O O O O Si O O O Si O O O O O O Si O O O Si O O O O Hf Hf Hf O O Hf O Hf O Hf O O Hf O O Hf Hf O O Hf Hf O O Hf Hf O O O O Hf O O Hf O Hf O O Hf O O O O O O O Hf O O O O Hf Hf O O O O O Hf Hf O O O O O O O O Hf Hf W O O W O W O W O O O O O O W W O W O O O W O O W O O O O O O O O O O O O O O W W O O W O O O O", "tags": "101101010100101010011001100100000010100100011100110111110010110101011110122222222111122111122121111111221112212121212212111211212211122212122222111111111111111111111111111111111111111111111111", "positions_angstrom": [[5.365, 9.736, 12.781], [0.029, 0.477, 6.353], [4.302, 1.171, 11.044], [1.401, 1.081, 10.027], [0.359, 4.674, 5.714], [9.341, 2.508, 11.172], [9.82, 3.483, 7.736], [8.615, 1.178, 11.792], [0.684, 6.24, 7.923], [6.814, 9.644, 12.029], [0.181, 1.954, 5.701], [3.672, 9.9, 8.005], [10.218, 7.561, 10.179], [10.15, 7.222, 5.724], [4.478, 3.862, 9.654], [7.643, 7.976, 5.802], [10.313, 6.198, 9.28], [6.54, 6.491, 7.601], [8.519, 3.264, 5.433], [4.927, -0.017, 10.112], [1.387, 8.297, 12.214], [5.299, 6.483, 8.612], [2.772, 0.63, 7.403], [9.349, 4.917, 17.338], [8.285, 10.094, 11.499], [7.267, 3.893, 7.655], [9.726, 9.904, 8.874], [2.07, 5.105, 11.094], [4.418, 3.445, 8.104], [9.18, 8.419, 6.229], [9.658, 9.838, 5.553], [4.358, 3.107, 6.534], [4.987, 6.878, 5.522], [2.139, 1.494, 8.632], [10.43, 4.869, 12.9], [1.559, 10.446, 6.561], [2.419, 4.103, 22.329], [0.732, 6.16, 6.293], [6.57, 6.749, 6.012], [5.241, 7.986, 9.235], [3.713, 6.039, 6.185], [9.44, 8.628, 7.848], [3.912, 6.239, 7.788], [4.955, 2.579, 10.548], [4.224, 9.241, 9.353], [2.955, 6.433, 11.378], [8.556, 4.02, 8.61], [9.779, 0.637, 7.797], [4.792, 0.749, 12.53], [10.026, 6.417, 12.541], [2.232, 6.563, 5.792], [0.308, 2.138, 10.569], [5.369, 5.248, 9.696], [9.352, 9.044, 12.172], [8.44, 3.134, 9.959], [10.368, 7.843, 11.799], [7.074, 5.351, 5.362], [8.817, 5.601, 8.933], [9.498, 3.699, 12.283], [9.993, 3.36, 6.124], [0.693, 5.229, 10.238], [2.67, 1.058, 11.052], [3.708, 4.437, 5.836], [0.59, 10.168, 9.759], [3.584, 1.677, 6.445], [1.492, 4.586, 12.527], [7.146, 3.866, 6.03], [3.006, 4.114, 10.268], [2.916, 8.718, 10.138], [8.455, 9.95, 9.878], [2.878, 8.038, 11.6], [5.812, 2.971, 5.8], [4.106, 6.915, 23.42], [0.752, 5.544, 27.713], [7.756, 5.544, 27.706], [4.255, 9.425, 26.235], [6.004, 1.59, 27.336], [7.755, 9.427, 26.237], [6.004, 3.06, 25.943], [9.507, 5.589, 25.75], [9.504, 1.589, 27.342], [4.331, 1.706, 23.985], [6.051, 0.592, 23.619], [4.43, -0.845, 24.008], [2.353, 8.385, 16.704], [6.006, 5.588, 25.75], [9.505, 3.06, 25.952], [4.428, 8.51, 22.125], [2.383, 7.785, 18.638], [9.421, 7.157, 22.118], [7.67, 4.308, 18.459], [7.755, 4.175, 26.233], [7.751, 2.737, 27.763], [0.519, 4.509, 24.093], [0.755, 4.177, 26.238], [1.036, 2.577, 21.807], [2.842, 1.602, 22.008], [7.941, 4.505, 24.061], [0.652, 8.424, 22.564], [2.394, 5.651, 23.577], [0.449, 6.249, 19.779], [7.665, 3.394, 20.155], [2.501, 0.34, 25.753], [2.504, 8.313, 25.952], [7.705, 3.123, 22.131], [6.274, 7.279, 22.18], [6.198, 8.204, 16.658], [0.753, 9.427, 26.239], [6.006, 0.337, 25.753], [5.911, 5.831, 23.634], [2.501, 5.591, 25.755], [2.512, 9.236, 22.5], [4.255, 4.176, 26.234], [2.771, 1.292, 18.888], [4.256, 5.542, 27.709], [9.431, 4.706, 22.106], [9.504, 8.312, 25.947], [4.255, 2.735, 27.761], [7.793, 1.668, 23.844], [6.005, 8.309, 25.946], [2.638, 0.441, 23.661], [7.942, 6.988, 23.884], [7.608, -0.981, 24.076], [0.754, 0.295, 27.714], [7.653, -0.158, 15.686], [9.607, 0.759, 23.664], [2.504, 1.589, 27.339], [0.653, 8.724, 20.419], [7.753, 7.986, 27.763], [0.751, 7.987, 27.764], [2.974, 5.177, 19.155], [3.373, -0.795, 20.243], [4.328, 3.075, 22.422], [2.503, 6.84, 27.34], [4.255, 7.984, 27.763], [0.755, 2.737, 27.766], [0.547, 6.918, 23.975], [7.755, 0.294, 27.712], [1.801, 6.684, 21.867], [4.254, 0.293, 27.708], [2.505, 3.062, 25.95], [9.504, 0.34, 25.756], [6.005, 6.838, 27.336], [9.504, 6.838, 27.336], [9.394, 7.332, 19.731], [0.736, -0.768, 24.155], [4.519, 4.145, 15.337], [1.775, -0.409, 19.621], [6.024, 4.448, 22.277], [2.357, 6.577, 19.979], [10.314, 4.782, 14.544], [2.95, 3.05, 19.044], [9.015, 0.148, 18.513], [5.553, 9.538, 14.369], [9.515, 7.925, 18.138], [3.783, 6.945, 16.238], [5.071, 1.323, 15.641], [9.543, 2.113, 22.078], [9.982, 5.914, 15.978], [8.306, 0.848, 17.135], [0.89, 0.825, 20.574], [4.006, 2.78, 16.234], [4.032, 9.598, 16.7], [1.389, 3.293, 19.898], [6.439, 0.358, 17.69], [5.56, 6.574, 16.201], [8.158, 8.492, 20.606], [0.937, 1.675, 23.692], [7.781, 8.414, 22.509], [6.236, -0.846, 22.061], [6.03, 1.92, 22.06], [2.506, 3.48, 17.225], [2.45, 1.719, 15.456], [4.19, 8.633, 12.38], [1.42, -0.579, 17.82], [4.236, 4.494, 24.096], [8.759, 6.967, 15.464], [6.059, 6.334, 14.598], [3.944, 7.176, 20.664], [0.564, 1.03, 13.525], [7.966, 2.612, 17.334], [4.184, 3.248, 20.34], [10.007, 1.076, 16.137], [0.995, 0.697, 15.131], [5.702, -0.395, 16.17], [0.967, 6.874, 16.298], [8.241, 5.988, 19.532], [9.528, 5.671, 23.58], [4.839, 2.903, 17.805], [9.403, -0.856, 22.444], [1.5, 9.462, 15.154], [6.278, 5.373, 17.41]]}, "notes_on_the_results": {"note": "This is one small cell. Its step scatters from cell to cell by 0.6 to 1.2 V, depending on the layer, so only the mean of many is a prediction. A state's shares are as the DFT code divides it among the atoms, and another division would give other shares. In 25 of the 108 cells in the mean, cutting 3 bonds or fewer would part the two films. The other 83 have a mean shift of −0.36 ± 0.10 V."}, "run_times": ["melt and quench of 2 cells with the learned potential PET-MAD, 64 runs (192 atoms): 2,823 to 6,207 s each on 4 vCPUs (AMD EPYC, Intel Xeon).", "r²SCAN relaxation, 128 runs (192 atoms): 179 to 1,510 s each on 16 vCPUs (AMD EPYC, Intel Xeon).", "HSE06 single point, 4 runs (192 atoms): 663 to 1,367 s each on 16 vCPUs (AMD EPYC, Intel Xeon)."]}